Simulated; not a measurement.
{"formula": "Sr6ZnOs2O12", "space_group": "C2/m", "property": "band gap", "method": {"name": "HSE06, without phonons or spin–orbit coupling", "program": "dft", "known_error": "In our one test on a magnet of a 4d or 5d metal HSE06's gap was about 2 eV wider than the measured one, and in 44 magnetic insulators of 3d metals it missed by 0.7 eV on average."}, "notes": ["Whether the gap is direct is left open, since the calculated cell is nearly 3 copies of a smaller one, whose bands it folds together.", "Excitations within a partly filled d shell can absorb light far below this gap.", "Spin–orbit coupling, which is left out, may change this gap.", "The remaining notes are on the crystal's structure and ground state.", "The magnetic orders were compared without spin–orbit coupling, which is strong on Os, and can change which is lowest.", "r²SCAN can choose the wrong magnetic order, or give one to a crystal that really has none."], "values": {"band_gap_eV": 2.71, "gap_type": null, "least_direct_gap_eV": null, "band_gap_with_spin_orbit_eV": null}, "structure": {"cell": {"a": 16.715, "b": 5.576, "c": 6.885, "beta": 113.84}, "sites": [["Sr", "4i", 0.1103, 0, 0.7086], ["Sr", "4i", 0.2057, 0, 0.293], ["Sr", "4i", 0.4519, 0, 0.7138], ["Zn", "2a", 0, 0, 0], ["Os", "4i", 0.3319, 0, 0.0008], ["O", "4e", 0.25, 0.25, 0], ["O", "4i", 0.0558, 0, 0.3313], ["O", "4i", 0.2798, 0, 0.682], ["O", "4i", 0.3858, 0, 0.3174], ["O", "8j", 0.0873, 0.2607, 0.0011]], "relaxed_in": "r²SCAN", "starting_structure": "a guess, made by putting other elements into another crystal's structure, and relaxing or resizing it with learned potentials"}, "ground_state": {"method": "r²SCAN", "program": "dft", "energy_above_hull_meV_per_atom": 0, "band_gap_eV": 1.44, "band_gap_with_spin_orbit_eV": 1.18, "magnetic_order": "antiferromagnetic"}, "notes_on_the_results": {"notes": ["HSE06 with spin–orbit coupling isn't set up here for magnets. The change that the coupling makes in r²SCAN would leave a gap of 2.45 eV, but what it does to this partly filled shell there needn't hold in HSE06."]}, "run_times": {"this_property": ["HSE06 single point with band energies (21 atoms, 36 k-points, bands at 8 k-points, spin-polarised): 96 s on 16 vCPUs (Intel Xeon)."]}}